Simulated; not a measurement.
{"formula": "CaGdPd4In2", "space_group": "P-6m2", "property": "plasma frequency and Fermi velocity", "method": {"name": "r²SCAN", "program": "The DFT code and BoltzTraP2 26.3.1", "known_error": "In our tests on 28 metals, its plasma frequencies missed the measured ones by 13% in the median and were mostly too high, most of all in the magnets Fe and FeSn, at 1.7 and 2.6 times the measured."}, "notes": ["BoltzTraP2 interpolated the bands from 5974 irreducible k-points. The sums over the Fermi surface are at 300 K, without spin–orbit coupling, averaged over magnetic domains. The plasma frequency is Drude's, unscreened. All electrons are taken to have one mean free path λ, which isn't calculated. Correlations that make electrons heavier are left out.", "These are the figures of the magnetic order that is given, and can change much with that order.", "The remaining notes are on the crystal's structure and ground state.", "r²SCAN can choose the wrong magnetic order in a metal."], "caution": "The crystal's structure or ground state is in some doubt; see the notes after the results.", "structure": {"cell": {"a": 4.595, "c": 9.007}, "sites": [["Ca", "1a", 0, 0, 0], ["Gd", "1d", "1/3", "2/3", 0.5], ["Pd", "2g", 0, 0, 0.3362], ["Pd", "2h", "1/3", "2/3", 0.1734], ["In", "2i", "2/3", "1/3", 0.2485]], "relaxed_in": "r²SCAN", "starting_structure": "a calculated one from the Open Quantum Materials Database"}, "values": {"plasma_frequency_eV": 4.65, "rms_fermi_velocity_1e5_m_per_s": 5.95, "resistivity_times_mean_free_path_1e-16_ohm_m2": 14.6, "lowest_plasma_frequency_eV": 3.59, "highest_plasma_frequency_eV": 5.1, "resistivity_times_mean_free_path_along_best_axis_1e-16_ohm_m2": 12.4, "resistivity_times_mean_free_path_along_worst_axis_1e-16_ohm_m2": 22.3}, "ground_state": {"method": "r²SCAN", "program": "dft", "energy_above_hull_meV_per_atom": 12, "magnetic_order": "antiferromagnetic", "kind_of_order_is_decided_in_this_method": false}, "notes_on_the_results": {"notes": ["The plasma frequency is 5.10 eV in the ab plane and 3.59 along c, with a root mean square of 4.65. On their own k-mesh, these sums have 0.48 states per eV and atom at the Fermi level.", "The resistivity times λ is 12.4 × 10⁻¹⁶ Ω m² in the ab plane and 22.3 along c, with a harmonic mean of 14.6.", "The remaining notes are on the crystal's structure and ground state.", "The magnetic order is undecided, since the lowest states are too close to rank with confidence."]}, "run_times": {"this_property": ["r²SCAN single point with band energies, 34 runs (16 atoms, 432 k-points, spin-polarised): from 30 s (bands at 48 k-points) to 2.1 min (bands at 351 k-points) on 16 vCPUs (AMD EPYC), summing to 59 min.", "BoltzTraP2, band interpolation and Boltzmann transport, 5 runs (16 atoms, 18 bands): from 5 s (48 irreducible k-points) to 36 s (2,002 irreducible k-points) on 4 vCPUs (AMD EPYC), summing to 68 s.", "BoltzTraP2, band interpolation and Boltzmann transport (16 atoms, 18 bands, 5,974 irreducible k-points): 2.3 min on 32 vCPUs (AMD EPYC).", "Together these used 17 vCPU-hours."]}}